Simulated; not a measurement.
{"formula": "ZrSiTe4", "space_group": "Cmc2_1", "property": "effective masses", "method": {"name": "r²SCAN+rVV10 without spin–orbit coupling or phonons, as the bare bands' conductivity masses, averaged over each edge's carriers at 300 K", "program": "The DFT code and BoltzTraP2 26.3.1", "known_error": "In our tests against HSE06 with spin–orbit coupling, r²SCAN's mean masses were 8% off for the electrons of 12 semiconductors and 13% off for the holes of nine, which were mostly too light."}, "notes": ["The layers lie in the ac plane.", "A carrier's mass is the harmonic mean over directions.", "The distance to the next band is the least at one k-point, among the states within 0.1 eV of the edge.", "Spin–orbit coupling on its heavy atoms can change the masses markedly.", "Coordinates of k are in the reciprocal axes of the conventional cell.", "The remaining notes are on the crystal's structure and ground state.", "Without spin–orbit coupling, a narrow gap in r²SCAN+rVV10 of a compound of Sb, Te, Hg or Tl can be too wide as well as too narrow."], "structure": {"cell": {"a": 3.977, "b": 16.096, "c": 10.984}, "sites": [["Zr", "4a", 0, 0.1546, 0], ["Si", "4a", 0, 0.2691, 0.1919], ["Te", "4a", 0, 0.1258, 0.7218], ["Te", "4a", 0, 0.2194, 0.4183], ["Te", "4a", 0, 0.3986, 0.6863], ["Te", "4a", 0, 0.4807, 0.4676]], "relaxed_in": "r²SCAN+rVV10", "starting_structure": "a calculated one from the Alexandria database"}, "values": {"electron_mass_mₑ": 0.47, "electron_masses_by_direction_mₑ": {"along a": 0.39, "along c": 0.49, "along b": 0.56}, "electron_mass_within_layers_mₑ": 0.43, "electron_density_of_states_mass_mₑ": 0.8, "effective_density_of_conduction_states_at_300_K_per_cm3": 1.8e+19, "conduction_bottom_at": "zone-boundary point k = (0, 0, 0.5)", "distance_to_the_next_conduction_band_eV": 0.0, "hole_mass_mₑ": 0.58, "hole_masses_by_direction_mₑ": {"along c": 0.42, "along b": 0.62, "along a": 0.88}, "hole_mass_within_layers_mₑ": 0.56, "hole_density_of_states_mass_mₑ": 0.59, "effective_density_of_valence_states_at_300_K_per_cm3": 1.1e+19, "valence_top_at": "zone-boundary point k = (0, 1, 0)", "distance_to_the_next_valence_band_eV": 0.17}, "ground_state": {"method": "r²SCAN+rVV10", "program": "dft", "energy_above_hull_meV_per_atom": 14, "magnetic_order": "none"}, "notes_on_the_results": {"notes": ["Two bands meet at the conduction bottom."]}, "run_times": {"this_property": ["r²SCAN+rVV10 single point with band energies, 6 runs (12 atoms, 81 k-points): from 17 s (bands at 34 k-points) to 45 s (bands at 320 k-points) on 16 vCPUs (AMD EPYC), summing to 3.5 min.", "BoltzTraP2, band interpolation and Boltzmann transport (12 atoms, 6 bands, 647 irreducible k-points): 12 s on 4 vCPUs (Intel Xeon).", "Together these used 56 vCPU-minutes."]}}